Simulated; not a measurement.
{"formula": "Tl2InI5", "space_group": "Cm", "property": "electric field gradients and quadrupole couplings", "method": {"name": "r²SCAN+rVV10", "program": "dft", "known_error": "In our tests on 74 crystals, 83 quadrupole couplings of various elements lay typically 10% from the measured ones, and within 25% four times in five, though small ones can be far off."}, "notes": ["The gradients are for atoms at rest. Vzz is the tensor's principal value of largest size. A coupling is the size of eQVzz/h, for the isotope's tabulated quadrupole moment Q (Stone, IAEA, INDC(NDS)-0833, 2021). A site's number counts its element's sites in the structure's order.", "Spin–orbit coupling is left out, which can move the gradients at and beside Tl, In and I. In our tests it moved some heavy elements' by next to nothing, and Bi's in Bi₂Se₃ by over half.", "We haven't compared a gradient at Tl1 and Tl2 with measurement, so the known error doesn't cover it.", "The remaining notes are on the crystal's structure and ground state.", "Without spin–orbit coupling, the gap in r²SCAN+rVV10 of a halide of Tl or Pb is typically about 10% too narrow.", "With spin–orbit coupling a gap in r²SCAN+rVV10 is usually too narrow, so it needn't be nearer the real one than the gap without."], "caution": "The crystal's structure or ground state is in some doubt; see the notes after the results.", "values": {"sites": {"Tl1": {"Vzz_1e21_V_per_m2": 8.16, "asymmetry": 0.7}, "Tl2": {"Vzz_1e21_V_per_m2": -2.72, "asymmetry": 0.49}, "In": {"Vzz_1e21_V_per_m2": 3.73, "asymmetry": 0.13, "isotope": "115In", "quadrupole_coupling_size_MHz": 69.6, "highest_NQR_line_MHz": 11.6}, "I1": {"Vzz_1e21_V_per_m2": 44.3, "asymmetry": 0.09, "Vzz_axis": "towards a neighbouring In", "isotope": "127I", "quadrupole_coupling_size_MHz": 738, "highest_NQR_line_MHz": 221}, "I2": {"Vzz_1e21_V_per_m2": 33.1, "asymmetry": 0.3, "Vzz_axis": "towards a neighbouring In", "isotope": "127I", "quadrupole_coupling_size_MHz": 550, "highest_NQR_line_MHz": 162}, "I3": {"Vzz_1e21_V_per_m2": 36.2, "asymmetry": 0.16, "Vzz_axis": "towards a neighbouring In", "isotope": "127I", "quadrupole_coupling_size_MHz": 601, "highest_NQR_line_MHz": 180}}}, "structure": {"cell": {"a": 14.113, "b": 8.207, "c": 8.093, "beta": 129.04}, "sites": [["Tl", "2a", 0, 0, 0], ["Tl", "2a", 0.4499, 0, 0.4606], ["In", "2a", 0.2272, 0, 0.758], ["I", "2a", 0.4654, 0, 0.916], ["I", "4b", 0.1341, 0.2419, 0.4323], ["I", "4b", 0.2245, 0.2415, 1.0105]], "relaxed_in": "r²SCAN+rVV10", "starting_structure": "a calculated one from the Alexandria database"}, "ground_state": {"method": "r²SCAN+rVV10", "program": "dft", "energy_above_hull_meV_per_atom": 92, "magnetic_order": "none"}, "notes_on_the_results": {"notes": ["By Löwdin's projections, I1's p orbital along the axis of Vzz holds 1.53 electrons, and the two across it 1.85 each on average; I2's p orbital along the axis of Vzz holds 1.58 electrons, and the two across it 1.82 each on average; I3's p orbital along the axis of Vzz holds 1.59 electrons, and the two across it 1.83 each on average. These counts move charge from anions to cations, so they compare only between sites with like neighbours, and to about 0.03 electron. In our tests such counts followed large changes of a gradient, but not always those of about 10%.", "The remaining notes are on the crystal's structure and ground state.", "The crystal's relaxation moved far from the starting structure."]}, "run_times": {"this_property": ["r²SCAN+rVV10 single point with electric field gradients (8 atoms, 120 k-points): 67 s on 4 vCPUs (Intel Xeon).", "r²SCAN+rVV10 single point (8 atoms, 120 k-points): 38 s on 4 vCPUs (AMD EPYC).", "Together these used 7.0 vCPU-minutes."]}}